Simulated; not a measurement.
{"series": "Core levels of compounds of C, as free molecules", "what_changes": "the ligands", "about": "These values are gathered from the members' own records, and the series may have further members that aren't given here. A pair of members is compared in the methods that have both. The methods disagree on it if two put it in opposite orders, each by more than any stated margin, and it's otherwise too close to tell if one is within that margin. Signs are counted likewise. A percentage is null where the mean size is within the margin. Agreement between methods doesn't show that they're right.", "quantities": [{"quantity": "C 1s binding energy from the vacuum level, in eV", "methods_and_checks": ["Plane-wave PAW DFT in VASP 6.6.1, as the difference of total energies with and without a core hole, corrected on a surface for the hole's periodic images. Each functional takes the same structure, which r²SCAN+rVV10 in our DFT code relaxed, mostly from a learned potential's proposal. Each element's binding energies are tied to one measured line, so the functionals' agreement on their size shows little, and it's their changes between members that test them. The runs have a frozen core, and on our test molecules r²SCAN's 2p shifts of Al, Si, P and S were on average 6 to 7% larger than all-electron PySCF's, by up to 0.6 eV, and some metals' were off by as large a share or more. A small shift whose initial- and final-state parts nearly cancel can be off by a larger one. A member with unlike atoms of an element gives the sort that its note names. Unless the quantity names an element, that atom can be of another element from one member to the next, as the one that binds comes first. Outside metals each face has its own zero, its vacuum level, so a change of binding energy between faces includes that of their potentials, and spectra wouldn't show it as it stands. Members can differ in their site and coverage, and their own records have the known errors."], "members": [{"member": "COF2", "note": "1s of C bonded to O and 2 F", "r²SCAN": 299.54, "HSE06": 299.81, "RPBE": 299.05, "PBEsol": 299.25}, {"member": "CH4", "note": "1s of C bonded to 4 H", "r²SCAN": 290.84, "HSE06": 290.84, "RPBE": 290.84, "PBEsol": 290.84}, {"member": "CH3F", "note": "1s of C bonded to 3 H and F", "r²SCAN": 293.6, "HSE06": 293.63, "RPBE": 293.5, "PBEsol": 293.54}, {"member": "CH2F2", "note": "1s of C bonded to 2 H and 2 F", "r²SCAN": 296.35, "HSE06": 296.44, "RPBE": 296.12, "PBEsol": 296.21}, {"member": "CH3Cl", "note": "1s of C bonded to 3 H and Cl", "r²SCAN": 292.55, "HSE06": 292.55, "RPBE": 292.45, "PBEsol": 292.5}, {"member": "CHF3", "note": "1s of C bonded to H and 3 F", "r²SCAN": 299.07, "HSE06": 299.25, "RPBE": 298.72, "PBEsol": 298.85}, {"member": "CF4", "note": "1s of C bonded to 4 F", "HSE06": 301.98, "RPBE": 301.22, "PBEsol": 301.4}, {"member": "CH3I", "note": "1s of C bonded to 3 H and I", "r²SCAN": 291.66, "HSE06": 291.65, "RPBE": 291.54, "PBEsol": 291.65}, {"member": "CCl4", "note": "1s of C bonded to 4 Cl", "r²SCAN": 296.69, "HSE06": 296.78, "RPBE": 296.38, "PBEsol": 296.58}, {"member": "CF3I", "note": "1s of C bonded to 3 F and I", "r²SCAN": 299.06, "HSE06": 299.21, "RPBE": 298.63, "PBEsol": 298.88}]}, {"quantity": "F 1s binding energy from the vacuum level, in eV", "methods_and_checks": ["Plane-wave PAW DFT in VASP 6.6.1, as the difference of total energies with and without a core hole, corrected on a surface for the hole's periodic images. Each functional takes the same structure, which r²SCAN+rVV10 in our DFT code relaxed, mostly from a learned potential's proposal. Each element's binding energies are tied to one measured line, so the functionals' agreement on their size shows little, and it's their changes between members that test them. The runs have a frozen core, and on our test molecules r²SCAN's 2p shifts of Al, Si, P and S were on average 6 to 7% larger than all-electron PySCF's, by up to 0.6 eV, and some metals' were off by as large a share or more. A small shift whose initial- and final-state parts nearly cancel can be off by a larger one. A member with unlike atoms of an element gives the sort that its note names. Unless the quantity names an element, that atom can be of another element from one member to the next, as the one that binds comes first. Outside metals each face has its own zero, its vacuum level, so a change of binding energy between faces includes that of their potentials, and spectra wouldn't show it as it stands. Members can differ in their site and coverage, and their own records have the known errors."], "members": [{"member": "COF2", "note": "1s of F bonded to C", "r²SCAN": 695.54, "HSE06": 695.55, "RPBE": 695.32, "PBEsol": 695.48}, {"member": "CH3F", "note": "1s of F bonded to C", "r²SCAN": 692.85, "HSE06": 692.82, "RPBE": 692.83, "PBEsol": 692.96}, {"member": "CH2F2", "note": "1s of F bonded to C", "r²SCAN": 693.71, "HSE06": 693.7, "RPBE": 693.62, "PBEsol": 693.76}, {"member": "CHF3", "note": "1s of F bonded to C", "r²SCAN": 694.56, "HSE06": 694.57, "RPBE": 694.39, "PBEsol": 694.55}, {"member": "CF4", "note": "1s of F bonded to C", "r²SCAN": 695.39, "HSE06": 695.42, "RPBE": 695.15, "PBEsol": 695.33}, {"member": "CF3I", "note": "1s of F bonded to C", "r²SCAN": 694.57, "HSE06": 694.54, "RPBE": 694.35, "PBEsol": 694.54}], "agreement": {"margin": 0.1, "all methods": {"on_each_member's_sign": {"agree": 6, "disagree": 0}, "on_each_pair's_order": {"agree": 14, "disagree": 0, "too_close_to_tell": 1}}, "HSE06 against r²SCAN": {"on_each_member's_sign": {"agree": 6, "disagree": 0}, "on_each_pair's_order": {"agree": 14, "disagree": 0, "too_close_to_tell": 1}, "mean_difference": -0.00333, "mean_absolute_difference_as_percent_of_the_mean_size": 0.0, "mean_absolute_difference_in_changes_between_members_as_percent_of_their_mean_size": 2.4}, "RPBE against r²SCAN": {"on_each_member's_sign": {"agree": 6, "disagree": 0}, "on_each_pair's_order": {"agree": 14, "disagree": 0, "too_close_to_tell": 1}, "mean_difference": -0.16, "mean_absolute_difference_as_percent_of_the_mean_size": 0.0, "mean_absolute_difference_in_changes_between_members_as_percent_of_their_mean_size": 8.3}, "PBEsol against r²SCAN": {"on_each_member's_sign": {"agree": 6, "disagree": 0}, "on_each_pair's_order": {"agree": 14, "disagree": 0, "too_close_to_tell": 1}, "mean_difference": 0.0, "mean_absolute_difference_as_percent_of_the_mean_size": 0.0, "mean_absolute_difference_in_changes_between_members_as_percent_of_their_mean_size": 6.5}}}, {"quantity": "Cl 2p3/2 binding energy from the vacuum level, in eV", "methods_and_checks": ["Plane-wave PAW DFT in VASP 6.6.1, as the difference of total energies with and without a core hole, corrected on a surface for the hole's periodic images. Each functional takes the same structure, which r²SCAN+rVV10 in our DFT code relaxed, mostly from a learned potential's proposal. Each element's binding energies are tied to one measured line, so the functionals' agreement on their size shows little, and it's their changes between members that test them. The runs have a frozen core, and on our test molecules r²SCAN's 2p shifts of Al, Si, P and S were on average 6 to 7% larger than all-electron PySCF's, by up to 0.6 eV, and some metals' were off by as large a share or more. A small shift whose initial- and final-state parts nearly cancel can be off by a larger one. A member with unlike atoms of an element gives the sort that its note names. Unless the quantity names an element, that atom can be of another element from one member to the next, as the one that binds comes first. Outside metals each face has its own zero, its vacuum level, so a change of binding energy between faces includes that of their potentials, and spectra wouldn't show it as it stands. Members can differ in their site and coverage, and their own records have the known errors."], "members": [{"member": "CH3Cl", "note": "2p3/2 of Cl bonded to C", "r²SCAN": 206.25, "HSE06": 206.26, "RPBE": 206.26, "PBEsol": 206.32}, {"member": "CCl4", "note": "2p3/2 of Cl bonded to C", "r²SCAN": 206.87, "HSE06": 206.91, "RPBE": 206.76, "PBEsol": 206.86}], "agreement": {"margin": 0.1, "all methods": {"on_each_member's_sign": {"agree": 2, "disagree": 0}, "on_each_pair's_order": {"agree": 1, "disagree": 0}}, "HSE06 against r²SCAN": {"on_each_member's_sign": {"agree": 2, "disagree": 0}, "on_each_pair's_order": {"agree": 1, "disagree": 0}, "mean_difference": 0.025, "mean_absolute_difference_as_percent_of_the_mean_size": 0.0, "mean_absolute_difference_in_changes_between_members_as_percent_of_their_mean_size": 4.8}, "RPBE against r²SCAN": {"on_each_member's_sign": {"agree": 2, "disagree": 0}, "on_each_pair's_order": {"agree": 1, "disagree": 0}, "mean_difference": -0.05, "mean_absolute_difference_as_percent_of_the_mean_size": 0.0, "mean_absolute_difference_in_changes_between_members_as_percent_of_their_mean_size": 19.4}, "PBEsol against r²SCAN": {"on_each_member's_sign": {"agree": 2, "disagree": 0}, "on_each_pair's_order": {"agree": 1, "disagree": 0}, "mean_difference": 0.03, "mean_absolute_difference_as_percent_of_the_mean_size": 0.0, "mean_absolute_difference_in_changes_between_members_as_percent_of_their_mean_size": 12.9}}}, {"quantity": "I 3d5/2 binding energy from the vacuum level, in eV", "methods_and_checks": ["Plane-wave PAW DFT in VASP 6.6.1, as the difference of total energies with and without a core hole, corrected on a surface for the hole's periodic images. Each functional takes the same structure, which r²SCAN+rVV10 in our DFT code relaxed, mostly from a learned potential's proposal. Each element's binding energies are tied to one measured line, so the functionals' agreement on their size shows little, and it's their changes between members that test them. The runs have a frozen core, and on our test molecules r²SCAN's 2p shifts of Al, Si, P and S were on average 6 to 7% larger than all-electron PySCF's, by up to 0.6 eV, and some metals' were off by as large a share or more. A small shift whose initial- and final-state parts nearly cancel can be off by a larger one. A member with unlike atoms of an element gives the sort that its note names. Unless the quantity names an element, that atom can be of another element from one member to the next, as the one that binds comes first. Outside metals each face has its own zero, its vacuum level, so a change of binding energy between faces includes that of their potentials, and spectra wouldn't show it as it stands. Members can differ in their site and coverage, and their own records have the known errors."], "members": [{"member": "CH3I", "note": "3d5/2 of I bonded to C", "r²SCAN": 626.69, "HSE06": 626.71, "RPBE": 626.71, "PBEsol": 626.76}, {"member": "CF3I", "note": "3d5/2 of I bonded to C", "r²SCAN": 627.61, "HSE06": 627.7, "RPBE": 627.52, "PBEsol": 627.59}], "agreement": {"margin": 0.1, "all methods": {"on_each_member's_sign": {"agree": 2, "disagree": 0}, "on_each_pair's_order": {"agree": 1, "disagree": 0}}, "HSE06 against r²SCAN": {"on_each_member's_sign": {"agree": 2, "disagree": 0}, "on_each_pair's_order": {"agree": 1, "disagree": 0}, "mean_difference": 0.055, "mean_absolute_difference_as_percent_of_the_mean_size": 0.0, "mean_absolute_difference_in_changes_between_members_as_percent_of_their_mean_size": 7.6}, "RPBE against r²SCAN": {"on_each_member's_sign": {"agree": 2, "disagree": 0}, "on_each_pair's_order": {"agree": 1, "disagree": 0}, "mean_difference": -0.035, "mean_absolute_difference_as_percent_of_the_mean_size": 0.0, "mean_absolute_difference_in_changes_between_members_as_percent_of_their_mean_size": 12.0}, "PBEsol against r²SCAN": {"on_each_member's_sign": {"agree": 2, "disagree": 0}, "on_each_pair's_order": {"agree": 1, "disagree": 0}, "mean_difference": 0.025, "mean_absolute_difference_as_percent_of_the_mean_size": 0.0, "mean_absolute_difference_in_changes_between_members_as_percent_of_their_mean_size": 9.8}}}]}